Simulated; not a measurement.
{"formula": "Sc2NbRu3", "space_group": "Cmmm", "property": "optical response and colour of a metal", "method": {"name": "r²SCAN", "program": "dft", "known_error": "In our tests on 21 metals, its reflectance near 633 nm missed the measured one by 4 percentage points in the median, but by 19 to 28 in copper, TiN and AuAl₂, and in an earlier test by 38 in VN."}, "notes": ["The spectrum is that of independent particles, without local fields or spin–orbit coupling. The free electrons' damping isn't calculated, but taken as 0.1 eV. The transitions between bands are smeared by 0.1 eV, and their lifetimes, which would smooth peaks and dips, are left out.", "A reflectance is a flat surface's at normal incidence, and the colour is that of its mirror reflection in daylight. They and ε are means over polarisations. The film is free-standing and has that mean ε, and the sunlight is AM1.5G. The sphere is far smaller than the wavelength, and a value for a range is a mean over photon energy. The dip is the lowest clear local minimum from 390 to 750 nm, and its place is only rough.", "The lowest plasmon is taken as the first energy at which ε₁ rises through zero with an ε₂ under 2, or under 5 if that zero is sharp. The strongest peak of energy loss can lie far higher. Over 8 eV ε₁ often grazes zero, so the plasmon can be many eV wide, and another zero could have counted. Its energy hasn't been tested against measurement."], "caution": "The crystal's structure or ground state is in some doubt; see the notes after the results.", "values": {"unscreened_plasma_energy_of_free_electrons_eV": 5.25, "least_unscreened_plasma_energy_over_polarisations_eV": 4.69, "polarisation_of_plasmon_and_onset": "along c", "lowest_plasmon_eV": 11.51, "interband_onset_eV": null, "reflectance_percent": {"450 nm": 53, "550 nm": 54, "633 nm": 56, "650 nm": 56}, "permittivity_at_633_nm": {"ε1": 9.3, "ε2": 29}, "dip_in_reflectance": {"wavelength_nm": 400, "reflectance_percent": 52}, "interband_ε2": {"0.5 eV": 20, "0.75 eV": 19, "1 eV": 10, "1.25 eV": 13, "1.5 eV": 23, "2 eV": 28, "3 eV": 22, "5 eV": 15}, "colour_CIELAB": {"L*": 79, "a*": 1, "b*": 1, "C*": 2}, "sunlight_absorbed_by_an_opaque_piece_percent": 44, "daylight_through_a_10_nm_film_percent": 17, "width_of_hyperbolic_range_eV": 0.0, "absorption_of_a_small_sphere_in_water_um2_per_um3": {"400 to 700 nm": 9.4, "700 to 1350 nm": 4.6}, "mean_interband_ε2_from_800_to_2500_nm": 16}, "structure": {"cell": {"a": 4.526, "b": 13.469, "c": 3.172}, "sites": [["Sc", "4i", 0, 0.3319, 0], ["Nb", "2a", 0, 0, 0], ["Ru", "2c", 0.5, 0, 0.5], ["Ru", "4j", 0, 0.1587, 0.5]], "relaxed_in": "r²SCAN", "starting_structure": "a calculated one from the Alexandria database"}, "ground_state": {"method": "r²SCAN", "program": "dft", "energy_above_hull_meV_per_atom": 7, "magnetic_order": "none"}, "notes_on_the_results": {"notes": ["The free electrons' plasma energy is 5.25 eV (5.2 along a, 4.7 along b and 5.8 along c). The plasmon is given for light polarised along c, where the crystal conducts best. That polarisation's ε₁ first rises through zero at 1.11 eV, but with an ε₂ of 12 that is too damped to count as a plasmon. The lowest zero that is sharp, or has little loss, is the plasmon at 11.51 eV.", "Up to 8 eV, the mean ε₂ of the transitions between bands has a local peak of 31 at 1.7 eV. For light polarised along c, the ε₂ of the transitions between bands is already over 1 at 0.3 eV, the lowest energy that is looked at, so no onset is given. A clear window, in which it stays under 1 just above the plasmon, is looked for only where the plasmon lies under 5 eV.", "At 633 nm, depending on the polarisation, it reflects 55% along a, 57% along b and 55% along c, a contrast of 2 points.", "Between 0.5 and 5 eV, a small sphere of it in water absorbs with its most prominent peak at 1.02 eV, where its cross-section for each volume is 7.5 μm² per μm³ and ε is −6.3 + 12i for the polarisation that absorbs most. By 5 eV that cross-section has risen further, to 35. The sphere's plasmon needs ε₁ near −3.5 and a small ε₂.", "From 3.44 eV to 3.69 eV, ε₁ is negative for one polarisation and positive for another, and that is the widest of several such stretches. But to count as hyperbolic it has to be larger in size than ε₂ in both, and no such range is 0.05 eV wide. Within that stretch it comes nearest at 3.56 eV, where ε is 0.94 + 22i along a, −1.4 + 23i along b and 1.4 + 23i along c.", "The remaining notes are on the crystal's structure and ground state.", "The crystal lies 7 meV per atom above another structure of this formula, one built by analogy with a form of Sc₂NbOs₃, in space group Cmmm too but with its atoms arranged differently."]}, "run_times": {"this_property": ["r²SCAN single point with independent-particle optics (6 atoms, 640 k-points, 60 empty bands): 59 min on 4 vCPUs (AMD EPYC)."]}}